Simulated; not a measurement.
{"material": "Mo₂S₃ on AlGaN₂(000-1)", "family": "contacts to nitride semiconductors", "design": {"semiconductor": "AlGaN2", "face": "(000-1)", "contact": "Mo2S3"}, "name": "Mo₂S₃ on AlGaN₂(000-1)", "semiconductor": "AlGaN2", "semiconductor_face": "(000-1)", "contact": "Mo2S3", "contact_structure": "relaxed from COD 1527605", "contact_space_group": "P2_1/m", "spin": "none, so any magnetic order is left out", "terminating_element": null, "segregated_element": null, "method": "Periodic cells of alternating semiconductor and contact, each with two interfaces and its own orientation of the contact, which takes the strain. The learned potential PET-MAD chose each cell's endings and arrangement. Our DFT code then relaxed all but the semiconductor's middle in r²SCAN (PAW, 480 eV). A barrier joins r²SCAN's Fermi level to the bulk's HSE06 band edges through the electrostatic potential in that middle, with spin–orbit coupling in the valence edge. It is the named face's, and the interface energy is the mean of that face's and the opposite one's. The interface energy is against the bulk semiconductor and the strained contact, whose strain energy is the learned potential's, at the chemical potentials given, which are in the middle of any range that is left free, and against the pure element for any added atoms. That with no reservoir has each cell at the potentials that favour it least, of those that the two crystals allow with the difference between the two mixed elements held as given. A relaxation has settled once its forces are under 0.12 eV/Å and the next step promises under 0.03 eV, or once they are under 0.35 eV/Å and two steps have gained under 0.03 eV.", "check_against_measurements": {"summary": "This method failed its comparison with measurements on such contacts. Against published electron barriers of 13 contacts on GaN and AlN, it was 1.16 eV off (root mean square), though studies of n-type and p-type layers differ by more than that among themselves. Within one study, the difference between two contacts was 1.00 eV off, which is worse than the 0.42 eV of predicting none. AlGaN₂, BN, most compounds and interface energies are unchecked. That comparison came before the search was made to favour stoichiometric faces, and a rerun of most of its cases was still worse than predicting none. The calculated gaps of GaN and AlN are 3.15 and 5.61 eV, against a measured 3.43 (Liu et al., MRS Proceedings) and 6.02 (Physical Review B 82, 075208, 2010). So these values are this method's, and aren't known to be a real contact's.", "properties": {}}, "notes": ["across this face the ordered alloy is a stack of pure planes, and each face is tried with only three of its four endings, so which parent compound's layer the contact meets, and a surplus of up to a plane, needn't be a preference", "on this polar face the barrier is rough, as the potential's slope in the semiconductor's middle is followed in a straight line to the face", "every interface is clean and at 0 K; the search lets the outer 3 to 4 Å of each crystal mix, which for a reactive metal can take up most or all of the contact, as that may be only 11 Å thick", "the search is short and can miss the lowest arrangement, and the barriers have no image lowering or band bending", "the k-mesh is shifted to leave out the zone's centre, so states at a band's very edge aren't sampled; a negative barrier means that the Fermi level lies in the band, and its size is rough", "VASP supplied the band edges' small steps from the k-mesh to the true extrema, and the spin–orbit shift", "the two mixed elements' chemical potentials differ as the energies of formation of AlN and GaN do, or as nearly as the contact allows", "in choosing the cells, any more or less N than a stoichiometric face has was priced at whichever end of the semiconductor's range of chemical potentials favours it least", "AlGaN₂ is an ordered crystal, which stands for the alloy with equal parts", "the search could add or remove outer atoms, so the element that meets the contact needn't be the one that usually ends this face"], "electron_barrier_eV": 2.81, "hole_barrier_eV": 1.37, "hse06_band_gap_eV": 4.18, "interface_energy_J_per_m2": 2.05, "interface_energy_with_no_reservoir_J_per_m2": 2.21, "values_are": "means over the cells", "cells_without_a_result": 0, "barrier_standard_error_eV": 0.19, "barrier_standard_error_is": "from the 0.27 eV by which such a contact's cells usually scatter", "chemical_potentials_against_the_elements_eV": {"Al": -2.6, "Ga": -0.65, "N": -0.65, "Mo": -1.02, "S": -0.68}, "cells": [{"contact_face": "(101)", "contact_strains_percent": [-2.0, -6.7], "area_angstrom2": 68.5, "formula": "Al40Ga32Mo24N72S38", "electron_barrier_eV": 2.83, "hole_barrier_eV": 1.36, "interface_energy_J_per_m2": 2.04, "rough_electron_barrier_at_the_opposite_face_eV": 1.33, "k_mesh": [4, 4, 1], "largest_force_eV_per_angstrom": 0.106, "relaxation_settled": true, "thickest_mixed_layer_angstrom": 0.0, "contact_atoms": 62, "contact_atoms_over_3.6_angstrom_from_the_semiconductors": 44, "structure_from_the_learned_potential": {"lattice_angstrom": [[6.291, 0.0, 0.0], [0.0, 10.896, 0.0], [-0.607, -3.043, 37.578]], "species": ["Mo", "Mo", "S", "S", "Mo", "Mo", "S", "S", "S", "S", "S", "S", "Al", "Al", "Al", "Al", "N", "N", "N", "N", "Al", "N", "N", "Al", "Al", "N", "Al", "N", "Ga", "Ga", "Ga", "Ga", "Ga", "Ga", "N", "N", "N", "Ga", "N", "N", "N", "N", "N", "Ga", "Al", "Al", "Al", "Al", "Al", "Al", "Al", "Al", "N", "N", "N", "N", "N", "N", "N", "N", "Ga", "Ga", "Ga", "Ga", "Ga", "Ga", "Ga", "Ga", "N", "N", "N", "N", "N", "N", "N", "N", "Al", "Al", "Al", "Al", "Al", "Al", "Al", "Al", "N", "N", "N", "N", "N", "N", "N", "N", "Ga", "Ga", "Ga", "Ga", "Ga", "Ga", "Ga", "Ga", "N", "N", "N", "N", "N", "N", "N", "N", "Al", "Al", "Al", "Al", "Al", "Al", "Al", "Al", "N", "N", "N", "N", "N", "N", "N", "N", "Ga", "Ga", "Ga", "Ga", "Ga", "Ga", "Ga", "N", "N", "Ga", "N", "N", "N", "N", "N", "N", "Al", "Al", "Al", "Al", "Al", "Al", "Al", "Al", "N", "N", "N", "N", "N", "N", "N", "N", "S", "S", "Mo", "Mo", "S", "S", "S", "Mo", "Mo", "S", "Mo", "S", "S", "Mo", "S", "Mo", "S", "Mo", "S", "S", "S", "S", "S", "S", "Mo", "Mo", "S", "S", "Mo", "Mo", "Mo", "Mo", "S", "S", "Mo", "Mo", "S", "S", "S", "S", "S", "S", "S", "S", "Mo", "Mo", "S", "S", "Mo", "Mo"], "cartesian_positions_angstrom": [[1.441, 7.384, -13.984], [4.831, 7.378, -13.936], [4.714, 5.052, -13.896], [1.555, 5.092, -14.008], [0.129, 11.474, -13.427], [3.03, 11.422, -13.394], [1.599, 2.35, -13.025], [4.711, 2.176, -12.987], [4.749, 9.814, -12.674], [1.549, 9.709, -12.679], [3.13, 7.011, -12.162], [6.298, 6.96, -12.095], [4.717, 8.153, -10.485], [1.579, 8.156, -10.482], [3.144, 5.534, -10.35], [6.293, 5.512, -10.303], [1.572, 0.898, -9.989], [4.721, 0.904, -9.978], [3.149, 9.08, -9.875], [6.29, 9.074, -9.877], [4.717, 2.7, -10.576], [4.714, 6.347, -9.766], [1.577, 6.348, -9.758], [3.155, -0.054, -10.498], [-0.007, -0.064, -10.505], [3.148, 3.651, -10.1], [1.577, 2.702, -10.576], [6.292, 3.637, -10.091], [3.147, 9.081, -7.91], [6.292, 9.079, -7.912], [4.716, 6.37, -7.825], [1.577, 6.368, -7.822], [3.146, 3.634, -7.965], [6.292, 3.627, -7.956], [3.146, 10.91, -7.302], [0.0, 10.909, -7.301], [1.576, 2.722, -7.347], [4.719, 0.898, -7.959], [4.716, 2.725, -7.345], [1.574, 8.19, -7.246], [4.718, 8.191, -7.245], [6.29, 5.419, -7.267], [3.147, 5.418, -7.259], [1.573, 0.896, -7.962], [6.292, 5.435, -5.358], [1.574, 8.184, -5.35], [0.001, 0.006, -5.384], [1.575, 2.718, -5.396], [3.147, 5.434, -5.354], [4.719, 8.184, -5.35], [3.147, 10.902, -5.384], [4.719, 2.72, -5.396], [4.719, 6.354, -4.817], [0.0, 9.09, -4.81], [4.719, 0.912, -4.833], [0.001, 3.618, -4.832], [1.573, 6.353, -4.819], [3.146, 9.091, -4.81], [1.573, 0.911, -4.833], [3.145, 3.617, -4.83], [4.718, 6.356, -2.846], [0.0, 9.08, -2.846], [4.718, 0.908, -2.846], [0.0, 3.632, -2.846], [1.573, 6.356, -2.846], [3.145, 9.08, -2.846], [1.573, 0.908, -2.846], [3.145, 3.632, -2.846], [6.291, 5.448, -2.178], [1.573, 8.172, -2.178], [0.0, 0.0, -2.178], [1.573, 2.724, -2.178], [3.145, 5.448, -2.178], [4.718, 8.172, -2.178], [3.145, 10.896, -2.178], [4.718, 2.724, -2.178], [6.291, 5.448, -0.286], [1.573, 8.172, -0.286], [0.0, 0.0, -0.286], [1.573, 2.724, -0.286], [3.145, 5.448, -0.286], [4.718, 8.172, -0.286], [3.145, 10.896, -0.286], [4.718, 2.724, -0.286], [4.718, 6.356, 0.286], [0.0, 9.08, 0.286], [4.718, 0.908, 0.286], [0.0, 3.632, 0.286], [1.573, 6.356, 0.286], [3.145, 9.08, 0.286], [1.573, 0.908, 0.286], [3.145, 3.632, 0.286], [4.718, 6.356, 2.252], [0.0, 9.08, 2.252], [4.718, 0.908, 2.252], [0.0, 3.632, 2.252], [1.573, 6.356, 2.252], [3.145, 9.08, 2.252], [1.573, 0.908, 2.252], [3.145, 3.632, 2.252], [6.291, 5.448, 2.919], [1.573, 8.172, 2.919], [0.0, 0.0, 2.919], [1.573, 2.724, 2.919], [3.145, 5.448, 2.919], [4.718, 8.172, 2.919], [3.145, 10.896, 2.919], [4.718, 2.724, 2.919], [6.299, 5.458, 4.805], [1.578, 8.183, 4.837], [-0.004, -0.015, 4.82], [1.569, 2.719, 4.807], [3.154, 5.458, 4.805], [4.725, 8.183, 4.837], [3.141, 10.881, 4.82], [4.714, 2.72, 4.806], [4.729, 6.353, 5.392], [0.006, 9.078, 5.424], [4.711, 0.904, 5.37], [-0.005, 3.642, 5.357], [1.583, 6.352, 5.391], [3.15, 9.076, 5.422], [1.566, 0.903, 5.371], [3.14, 3.642, 5.357], [6.275, 3.662, 7.293], [3.131, 3.663, 7.294], [1.545, 0.88, 7.33], [4.69, 0.881, 7.329], [1.606, 6.37, 7.356], [4.755, 6.37, 7.358], [3.155, 9.063, 7.442], [1.552, 2.74, 7.906], [4.698, 2.739, 7.91], [0.01, 9.066, 7.449], [3.186, 5.454, 8.038], [3.114, 0.018, 8.024], [0.042, 5.449, 8.044], [6.257, 0.024, 8.033], [1.585, 8.134, 8.06], [4.729, 8.134, 8.061], [1.512, 2.68, 9.74], [4.657, 2.679, 9.747], [3.243, 5.516, 9.928], [0.101, 5.502, 9.936], [3.086, -0.01, 9.966], [6.231, -0.002, 9.978], [1.622, 8.19, 10.026], [4.766, 8.19, 10.025], [0.046, 9.082, 10.366], [3.19, 9.081, 10.377], [3.084, 3.633, 10.318], [6.228, 3.614, 10.33], [1.491, 1.002, 10.464], [4.61, 1.006, 10.482], [4.835, 6.27, 10.66], [1.691, 6.276, 10.67], [2.813, 3.462, 12.021], [5.944, 3.428, 12.041], [1.383, 1.583, 12.627], [4.28, 1.583, 12.672], [5.968, 10.839, 12.803], [2.824, 10.688, 12.859], [5.47, 8.233, 12.882], [5.398, 5.918, 12.832], [2.277, 5.936, 12.85], [2.348, 8.21, 13.002], [0.683, 7.539, 14.504], [3.87, 5.196, 14.444], [0.736, 5.246, 14.432], [3.994, 7.516, 14.546], [1.189, 2.578, 14.774], [6.0, 0.831, 14.885], [4.262, 2.402, 14.873], [2.572, 0.73, 14.943], [0.985, 9.826, 15.666], [4.186, 9.851, 15.653], [2.448, 7.428, 16.593], [5.602, 7.351, 16.61], [2.458, 3.799, 17.27], [5.609, 3.972, 17.168], [1.021, 5.609, 17.301], [3.894, 5.618, 17.237], [2.569, 1.09, 17.545], [5.753, 1.107, 17.465], [2.647, 9.689, 17.739], [5.624, 9.672, 17.732], [0.936, 0.515, 19.165], [4.218, 0.541, 19.157], [1.007, 9.097, 19.359], [4.117, 9.14, 19.479], [2.615, 4.642, 19.432], [5.513, 4.692, 19.36], [0.937, 6.315, 19.472], [4.043, 6.476, 19.385], [0.936, 2.878, 20.053], [4.12, 2.835, 20.005], [2.577, 0.425, 21.241], [5.687, 0.359, 21.274], [2.533, 7.757, 21.981], [5.712, 7.906, 21.942], [1.099, 9.574, 22.081], [4.007, 9.534, 22.127], [2.546, 5.061, 22.08], [5.643, 5.101, 21.933], [2.599, 2.753, 22.057], [5.602, 2.74, 22.021]]}, "structure_relaxed_in_r2scan": {"lattice_angstrom": [[6.291, 0.0, 0.0], [0.0, 10.896, 0.0], [-0.56, -2.482, 37.651]], "species": ["Mo", "Mo", "S", "S", "Mo", "Mo", "S", "S", "S", "S", "S", "S", "Al", "Al", "Al", "Al", "N", "N", "N", "N", "Al", "N", "N", "Al", "Al", "N", "Al", "N", "Ga", "Ga", "Ga", "Ga", "Ga", "Ga", "N", "N", "N", "Ga", "N", "N", "N", "N", "N", "Ga", "Al", "Al", "Al", "Al", "Al", "Al", "Al", "Al", "N", "N", "N", "N", "N", "N", "N", "N", "Ga", "Ga", "Ga", "Ga", "Ga", "Ga", "Ga", "Ga", "N", "N", "N", "N", "N", "N", "N", "N", "Al", "Al", "Al", "Al", "Al", "Al", "Al", "Al", "N", "N", "N", "N", "N", "N", "N", "N", "Ga", "Ga", "Ga", "Ga", "Ga", "Ga", "Ga", "Ga", "N", "N", "N", "N", "N", "N", "N", "N", "Al", "Al", "Al", "Al", "Al", "Al", "Al", "Al", "N", "N", "N", "N", "N", "N", "N", "N", "Ga", "Ga", "Ga", "Ga", "Ga", "Ga", "Ga", "N", "N", "Ga", "N", "N", "N", "N", "N", "N", "Al", "Al", "Al", "Al", "Al", "Al", "Al", "Al", "N", "N", "N", "N", "N", "N", "N", "N", "S", "S", "Mo", "Mo", "S", "S", "S", "Mo", "Mo", "S", "Mo", "S", "S", "Mo", "S", "Mo", "S", "Mo", "S", "S", "S", "S", "S", "S", "Mo", "Mo", "S", "S", "Mo", "Mo", "Mo", "Mo", "S", "S", "Mo", "Mo", "S", "S", "S", "S", "S", "S", "S", "S", "Mo", "Mo", "S", "S", "Mo", "Mo"], "cartesian_positions_angstrom": [[1.4, 6.991, -14.093], [4.851, 7.017, -14.014], [4.702, 4.707, -13.94], [1.537, 4.689, -14.134], [-0.043, 11.156, -13.377], [3.181, 11.114, -13.357], [1.58, 1.869, -12.894], [4.705, 1.921, -12.868], [4.74, 9.322, -12.769], [1.548, 9.35, -12.8], [3.104, 6.756, -12.277], [6.312, 6.716, -12.183], [4.718, 8.195, -10.538], [1.577, 8.179, -10.559], [3.141, 5.527, -10.367], [6.294, 5.503, -10.291], [1.573, 0.891, -9.913], [4.718, 0.894, -9.909], [3.143, 9.082, -9.908], [6.297, 9.083, -9.906], [4.714, 2.664, -10.505], [4.712, 6.371, -9.794], [1.578, 6.365, -9.773], [3.147, -0.018, -10.568], [-0.0, -0.017, -10.574], [3.142, 3.639, -10.058], [1.574, 2.66, -10.511], [6.293, 3.623, -10.042], [3.144, 9.083, -7.959], [6.293, 9.083, -7.959], [4.711, 6.382, -7.862], [1.579, 6.38, -7.853], [3.146, 3.629, -7.966], [6.291, 3.618, -7.953], [3.145, 10.896, -7.277], [0.0, 10.897, -7.276], [1.576, 2.721, -7.325], [4.718, 0.878, -7.957], [4.715, 2.72, -7.323], [1.573, 8.194, -7.251], [4.718, 8.194, -7.255], [6.288, 5.424, -7.274], [3.148, 5.422, -7.262], [1.573, 0.879, -7.958], [6.29, 5.437, -5.371], [1.573, 8.186, -5.366], [0.001, -0.001, -5.384], [1.574, 2.718, -5.396], [3.146, 5.436, -5.366], [4.718, 8.185, -5.367], [3.145, 10.895, -5.384], [4.717, 2.718, -5.396], [4.718, 6.356, -4.815], [-0.0, 9.086, -4.8], [4.718, 0.91, -4.82], [-0.0, 3.622, -4.824], [1.572, 6.356, -4.816], [3.146, 9.086, -4.8], [1.573, 0.912, -4.819], [3.145, 3.621, -4.82], [4.718, 6.356, -2.846], [0.0, 9.08, -2.846], [4.718, 0.908, -2.846], [0.0, 3.632, -2.846], [1.573, 6.356, -2.846], [3.145, 9.08, -2.846], [1.573, 0.908, -2.846], [3.145, 3.632, -2.846], [6.291, 5.448, -2.178], [1.573, 8.172, -2.178], [0.0, 0.0, -2.178], [1.573, 2.724, -2.178], [3.145, 5.448, -2.178], [4.718, 8.172, -2.178], [3.145, 10.896, -2.178], [4.718, 2.724, -2.178], [6.291, 5.448, -0.286], [1.573, 8.172, -0.286], [0.0, 0.0, -0.286], [1.573, 2.724, -0.286], [3.145, 5.448, -0.286], [4.718, 8.172, -0.286], [3.145, 10.896, -0.286], [4.718, 2.724, -0.286], [4.718, 6.356, 0.286], [0.0, 9.08, 0.286], [4.718, 0.908, 0.286], [0.0, 3.632, 0.286], [1.573, 6.356, 0.286], [3.145, 9.08, 0.286], [1.573, 0.908, 0.286], [3.145, 3.632, 0.286], [4.718, 6.356, 2.252], [0.0, 9.08, 2.252], [4.718, 0.908, 2.252], [0.0, 3.632, 2.252], [1.573, 6.356, 2.252], [3.145, 9.08, 2.252], [1.573, 0.908, 2.252], [3.145, 3.632, 2.252], [6.291, 5.448, 2.919], [1.573, 8.172, 2.919], [0.0, 0.0, 2.919], [1.573, 2.724, 2.919], [3.145, 5.448, 2.919], [4.718, 8.172, 2.919], [3.145, 10.896, 2.919], [4.718, 2.724, 2.919], [6.296, 5.458, 4.806], [1.575, 8.182, 4.839], [-0.005, -0.015, 4.822], [1.568, 2.72, 4.809], [3.151, 5.458, 4.807], [4.722, 8.183, 4.839], [3.14, 10.881, 4.822], [4.713, 2.719, 4.808], [4.727, 6.352, 5.391], [0.003, 9.078, 5.424], [4.712, 0.905, 5.366], [-0.006, 3.644, 5.355], [1.58, 6.351, 5.392], [3.148, 9.076, 5.418], [1.565, 0.905, 5.367], [3.14, 3.644, 5.357], [6.274, 3.66, 7.293], [3.132, 3.661, 7.297], [1.548, 0.878, 7.327], [4.694, 0.878, 7.326], [1.6, 6.368, 7.356], [4.748, 6.37, 7.355], [3.153, 9.062, 7.438], [1.552, 2.739, 7.903], [4.7, 2.736, 7.907], [0.007, 9.068, 7.452], [3.18, 5.454, 8.041], [3.119, 0.017, 8.013], [0.033, 5.448, 8.046], [6.264, 0.027, 8.027], [1.584, 8.129, 8.055], [4.726, 8.131, 8.054], [1.518, 2.675, 9.737], [4.663, 2.664, 9.745], [3.24, 5.499, 9.926], [0.076, 5.491, 9.933], [3.099, -0.018, 9.957], [6.238, -0.001, 9.978], [1.609, 8.212, 10.018], [4.748, 8.206, 10.018], [0.034, 9.086, 10.352], [3.176, 9.08, 10.387], [3.092, 3.617, 10.303], [6.224, 3.604, 10.34], [1.517, 0.998, 10.455], [4.625, 0.995, 10.473], [4.821, 6.274, 10.689], [1.671, 6.26, 10.682], [2.886, 3.411, 12.02], [6.021, 3.422, 12.071], [1.462, 1.558, 12.613], [4.304, 1.575, 12.698], [6.018, 10.86, 12.773], [2.855, 10.658, 12.9], [5.471, 8.276, 12.893], [5.448, 5.974, 12.846], [2.182, 5.994, 12.792], [2.358, 8.216, 13.142], [0.621, 7.586, 14.566], [3.816, 5.212, 14.403], [0.737, 5.28, 14.503], [4.112, 7.526, 14.625], [1.254, 2.572, 14.739], [6.05, 0.828, 14.875], [4.304, 2.388, 14.912], [2.599, 0.718, 14.998], [0.996, 9.847, 15.692], [4.236, 9.856, 15.668], [2.446, 7.469, 16.593], [5.606, 7.408, 16.645], [2.468, 3.83, 17.282], [5.613, 4.031, 17.112], [1.042, 5.651, 17.284], [3.882, 5.647, 17.187], [2.599, 1.138, 17.586], [5.795, 1.156, 17.473], [2.743, 9.746, 17.693], [5.619, 9.722, 17.692], [0.93, 0.562, 19.213], [4.292, 0.623, 19.175], [1.043, 9.149, 19.268], [4.175, 9.24, 19.491], [2.635, 4.726, 19.423], [5.512, 4.752, 19.326], [0.939, 6.367, 19.484], [4.047, 6.545, 19.322], [0.949, 2.968, 20.048], [4.126, 2.911, 19.986], [2.59, 0.52, 21.309], [5.718, 0.494, 21.22], [2.569, 7.964, 22.033], [5.768, 8.044, 22.01], [1.1, 9.7, 22.28], [4.092, 9.676, 22.197], [2.587, 5.21, 22.062], [5.653, 5.213, 21.866], [2.679, 2.882, 22.001], [5.582, 2.859, 21.983]]}}, {"contact_face": "(101)", "contact_strains_percent": [-2.0, -6.7], "area_angstrom2": 68.5, "formula": "Al40Ga32Mo24N72S38", "electron_barrier_eV": 2.79, "hole_barrier_eV": 1.39, "interface_energy_J_per_m2": 2.06, "rough_electron_barrier_at_the_opposite_face_eV": 0.69, "k_mesh": [4, 4, 1], "largest_force_eV_per_angstrom": 0.103, "relaxation_settled": true, "thickest_mixed_layer_angstrom": 0.0, "contact_atoms": 62, "contact_atoms_over_3.6_angstrom_from_the_semiconductors": 44, "structure_from_the_learned_potential": {"lattice_angstrom": [[6.291, 0.0, 0.0], [0.0, 10.896, 0.0], [-1.599, -5.341, 37.694]], "species": ["Mo", "Mo", "S", "S", "Mo", "Mo", "S", "S", "S", "S", "S", "S", "Al", "Al", "Al", "Al", "N", "Al", "N", "N", "N", "N", "N", "Al", "Al", "Al", "N", "N", "Ga", "Ga", "Ga", "Ga", "Ga", "Ga", "N", "Ga", "N", "N", "N", "N", "N", "N", "N", "Ga", "Al", "Al", "Al", "Al", "Al", "Al", "Al", "Al", "N", "N", "N", "N", "N", "N", "N", "N", "Ga", "Ga", "Ga", "Ga", "Ga", "Ga", "Ga", "Ga", "N", "N", "N", "N", "N", "N", "N", "N", "Al", "Al", "Al", "Al", "Al", "Al", "Al", "Al", "N", "N", "N", "N", "N", "N", "N", "N", "Ga", "Ga", "Ga", "Ga", "Ga", "Ga", "Ga", "Ga", "N", "N", "N", "N", "N", "N", "N", "N", "Al", "Al", "Al", "Al", "Al", "Al", "Al", "Al", "N", "N", "N", "N", "N", "N", "N", "N", "Ga", "Ga", "Ga", "Ga", "Ga", "Ga", "Ga", "N", "Ga", "N", "N", "N", "N", "N", "N", "N", "Al", "Al", "Al", "Al", "Al", "Al", "N", "N", "Al", "Al", "N", "N", "N", "N", "N", "N", "S", "S", "Mo", "Mo", "S", "S", "S", "Mo", "Mo", "S", "S", "Mo", "Mo", "S", "S", "Mo", "Mo", "S", "S", "S", "S", "S", "S", "S", "Mo", "Mo", "S", "S", "Mo", "Mo", "Mo", "Mo", "S", "S", "Mo", "Mo", "S", "S", "S", "S", "S", "S", "S", "S", "Mo", "Mo", "S", "S", "Mo", "Mo"], "cartesian_positions_angstrom": [[1.457, 5.623, -14.037], [4.863, 5.614, -14.075], [1.588, 7.932, -14.124], [4.741, 7.883, -14.267], [6.172, 1.469, -13.467], [3.279, 1.449, -13.503], [4.734, 10.551, -13.199], [1.577, 10.731, -13.09], [1.574, 3.134, -12.777], [4.727, 3.241, -12.775], [3.168, 6.115, -12.351], [6.287, 6.241, -12.254], [1.576, 2.772, -10.512], [4.72, 2.776, -10.498], [3.151, 5.449, -10.255], [0.003, 5.448, -10.206], [3.147, 9.074, -10.127], [0.006, 10.936, -10.629], [4.72, 0.913, -10.032], [1.574, 0.915, -10.023], [3.146, 3.621, -9.876], [0.003, 3.618, -9.872], [6.293, 9.084, -10.111], [3.141, 10.93, -10.604], [1.568, 8.083, -10.425], [4.726, 8.081, -10.433], [4.715, 6.356, -9.725], [1.583, 6.356, -9.729], [3.146, 3.609, -7.885], [0.002, 3.605, -7.877], [1.573, 0.911, -7.986], [4.72, 0.909, -7.985], [1.58, 6.357, -7.784], [4.715, 6.357, -7.783], [3.146, 0.002, -7.35], [6.292, 9.097, -7.965], [4.72, 8.212, -7.307], [1.574, 8.211, -7.308], [0.001, 0.004, -7.347], [4.718, 2.697, -7.285], [1.575, 2.697, -7.283], [6.293, 5.426, -7.236], [3.147, 5.423, -7.227], [3.147, 9.093, -7.963], [6.293, 5.437, -5.335], [1.574, 8.193, -5.368], [0.002, 0.004, -5.4], [1.575, 2.708, -5.367], [3.147, 5.435, -5.33], [4.72, 8.193, -5.368], [3.147, 10.899, -5.401], [4.719, 2.708, -5.368], [4.719, 6.368, -4.827], [0.001, 9.089, -4.836], [4.718, 0.894, -4.839], [0.0, 3.619, -4.819], [1.574, 6.368, -4.827], [3.146, 9.089, -4.836], [1.574, 0.894, -4.838], [3.146, 3.618, -4.816], [4.718, 6.356, -2.846], [0.0, 9.08, -2.846], [4.718, 0.908, -2.846], [0.0, 3.632, -2.846], [1.573, 6.356, -2.846], [3.145, 9.08, -2.846], [1.573, 0.908, -2.846], [3.145, 3.632, -2.846], [6.291, 5.448, -2.178], [1.573, 8.172, -2.178], [0.0, 0.0, -2.178], [1.573, 2.724, -2.178], [3.145, 5.448, -2.178], [4.718, 8.172, -2.178], [3.145, 10.896, -2.178], [4.718, 2.724, -2.178], [6.291, 5.448, -0.286], [1.573, 8.172, -0.286], [0.0, 0.0, -0.286], [1.573, 2.724, -0.286], [3.145, 5.448, -0.286], [4.718, 8.172, -0.286], [3.145, 10.896, -0.286], [4.718, 2.724, -0.286], [4.718, 6.356, 0.286], [0.0, 9.08, 0.286], [4.718, 0.908, 0.286], [0.0, 3.632, 0.286], [1.573, 6.356, 0.286], [3.145, 9.08, 0.286], [1.573, 0.908, 0.286], [3.145, 3.632, 0.286], [4.718, 6.356, 2.252], [0.0, 9.08, 2.252], [4.718, 0.908, 2.252], [0.0, 3.632, 2.252], [1.573, 6.356, 2.252], [3.145, 9.08, 2.252], [1.573, 0.908, 2.252], [3.145, 3.632, 2.252], [6.291, 5.448, 2.919], [1.573, 8.172, 2.919], [0.0, 0.0, 2.919], [1.573, 2.724, 2.919], [3.145, 5.448, 2.919], [4.718, 8.172, 2.919], [3.145, 10.896, 2.919], [4.718, 2.724, 2.919], [6.292, 5.467, 4.83], [1.574, 8.163, 4.823], [0.001, -0.011, 4.806], [1.574, 2.727, 4.8], [3.147, 5.468, 4.83], [4.719, 8.162, 4.823], [3.147, 10.884, 4.807], [4.72, 2.727, 4.799], [4.718, 6.369, 5.428], [-0.0, 9.073, 5.407], [4.719, 0.9, 5.368], [0.0, 3.635, 5.348], [1.573, 6.369, 5.426], [3.146, 9.072, 5.408], [1.573, 0.898, 5.366], [3.146, 3.635, 5.347], [3.146, 3.651, 7.29], [6.291, 3.65, 7.293], [4.717, 0.905, 7.311], [1.574, 0.898, 7.309], [-0.001, 9.058, 7.37], [3.148, 9.058, 7.373], [4.719, 6.368, 7.447], [1.574, 2.716, 7.91], [1.573, 6.368, 7.439], [4.717, 2.722, 7.923], [3.148, -0.007, 7.995], [6.293, 5.422, 8.007], [6.288, -0.008, 7.999], [3.143, 5.421, 8.009], [1.57, 8.221, 8.127], [4.721, 8.221, 8.131], [1.578, 2.78, 9.764], [4.717, 2.79, 9.783], [3.153, 10.824, 9.847], [6.283, 10.845, 9.848], [3.15, 5.426, 9.949], [-0.001, 5.427, 9.945], [1.573, 6.328, 10.338], [4.72, 6.318, 10.34], [4.699, 8.127, 10.083], [1.593, 8.142, 10.073], [1.577, 0.911, 10.311], [4.714, 0.931, 10.325], [0.012, 3.524, 10.424], [3.138, 3.524, 10.443], [3.146, 9.176, 10.757], [6.287, 9.208, 10.815], [1.568, 1.097, 12.021], [4.732, 1.137, 12.047], [0.125, 2.942, 12.608], [3.016, 2.945, 12.654], [4.72, 4.585, 12.764], [1.572, 4.738, 12.819], [1.57, 7.245, 12.822], [1.43, 9.57, 12.728], [4.856, 9.552, 12.746], [4.729, 7.253, 12.967], [3.144, 10.237, 14.272], [3.05, 7.956, 14.45], [0.102, 7.92, 14.483], [6.277, 10.208, 14.473], [6.282, 2.0, 14.775], [4.849, 3.795, 14.876], [1.432, 3.797, 14.896], [3.139, 2.168, 14.871], [3.134, 5.604, 15.584], [6.294, 5.641, 15.629], [1.601, 8.107, 16.561], [4.684, 8.03, 16.539], [1.572, 0.574, 17.159], [4.71, 0.742, 17.235], [3.277, 9.831, 17.296], [6.152, 9.822, 17.236], [1.558, 3.446, 17.444], [4.718, 3.469, 17.518], [1.657, 5.782, 17.677], [4.622, 5.766, 17.699], [3.072, 4.027, 19.143], [6.352, 4.064, 19.117], [3.15, 6.352, 19.425], [6.278, 6.354, 19.283], [1.451, 10.777, 19.355], [4.836, 10.804, 19.418], [3.152, 9.126, 19.461], [6.282, 8.991, 19.396], [3.116, 1.67, 20.007], [6.329, 1.737, 19.955], [1.547, 4.199, 21.235], [4.726, 4.158, 21.2], [1.549, 7.517, 21.971], [4.705, 7.66, 22.019], [3.235, 5.874, 22.116], [6.166, 5.885, 22.198], [1.546, 10.355, 22.141], [4.731, 10.35, 21.966], [1.472, 1.781, 21.974], [4.801, 1.8, 21.941]]}, "structure_relaxed_in_r2scan": {"lattice_angstrom": [[6.291, 0.0, 0.0], [0.0, 10.896, 0.0], [-1.654, -5.196, 37.857]], "species": ["Mo", "Mo", "S", "S", "Mo", "Mo", "S", "S", "S", "S", "S", "S", "Al", "Al", "Al", "Al", "N", "Al", "N", "N", "N", "N", "N", "Al", "Al", "Al", "N", "N", "Ga", "Ga", "Ga", "Ga", "Ga", "Ga", "N", "Ga", "N", "N", "N", "N", "N", "N", "N", "Ga", "Al", "Al", "Al", "Al", "Al", "Al", "Al", "Al", "N", "N", "N", "N", "N", "N", "N", "N", "Ga", "Ga", "Ga", "Ga", "Ga", "Ga", "Ga", "Ga", "N", "N", "N", "N", "N", "N", "N", "N", "Al", "Al", "Al", "Al", "Al", "Al", "Al", "Al", "N", "N", "N", "N", "N", "N", "N", "N", "Ga", "Ga", "Ga", "Ga", "Ga", "Ga", "Ga", "Ga", "N", "N", "N", "N", "N", "N", "N", "N", "Al", "Al", "Al", "Al", "Al", "Al", "Al", "Al", "N", "N", "N", "N", "N", "N", "N", "N", "Ga", "Ga", "Ga", "Ga", "Ga", "Ga", "Ga", "N", "Ga", "N", "N", "N", "N", "N", "N", "N", "Al", "Al", "Al", "Al", "Al", "Al", "N", "N", "Al", "Al", "N", "N", "N", "N", "N", "N", "S", "S", "Mo", "Mo", "S", "S", "S", "Mo", "Mo", "S", "S", "Mo", "Mo", "S", "S", "Mo", "Mo", "S", "S", "S", "S", "S", "S", "S", "Mo", "Mo", "S", "S", "Mo", "Mo", "Mo", "Mo", "S", "S", "Mo", "Mo", "S", "S", "S", "S", "S", "S", "S", "S", "Mo", "Mo", "S", "S", "Mo", "Mo"], "cartesian_positions_angstrom": [[1.46, 5.466, -14.131], [4.931, 5.532, -14.193], [1.617, 7.747, -14.352], [4.806, 7.808, -14.562], [6.113, 1.038, -13.468], [3.313, 1.04, -13.495], [4.694, 10.29, -12.581], [1.566, 10.404, -13.074], [1.564, 2.824, -12.885], [4.723, 2.908, -12.791], [3.21, 6.072, -12.46], [6.318, 6.186, -12.349], [1.574, 2.728, -10.581], [4.718, 2.733, -10.505], [3.157, 5.447, -10.355], [0.0, 5.444, -10.288], [3.136, 9.078, -10.018], [-0.037, 10.957, -10.623], [4.716, 0.935, -9.891], [1.574, 0.9, -9.988], [3.138, 3.622, -9.906], [0.008, 3.616, -9.899], [6.288, 9.088, -10.011], [3.182, 10.95, -10.619], [1.561, 8.117, -10.385], [4.716, 8.128, -10.452], [4.717, 6.369, -9.782], [1.586, 6.352, -9.783], [3.142, 3.616, -7.934], [0.004, 3.609, -7.924], [1.573, 0.908, -8.008], [4.717, 0.918, -7.955], [1.581, 6.355, -7.842], [4.715, 6.362, -7.846], [3.138, -0.001, -7.312], [6.287, 9.098, -7.967], [4.716, 8.204, -7.287], [1.571, 8.2, -7.29], [0.006, 0.002, -7.311], [4.716, 2.724, -7.272], [1.575, 2.705, -7.285], [6.292, 5.433, -7.25], [3.148, 5.43, -7.239], [3.144, 9.095, -7.969], [6.291, 5.439, -5.357], [1.572, 8.188, -5.377], [0.003, 0.005, -5.398], [1.574, 2.715, -5.382], [3.146, 5.438, -5.352], [4.717, 8.189, -5.375], [3.142, 10.9, -5.399], [4.717, 2.722, -5.376], [4.719, 6.365, -4.817], [0.0, 9.088, -4.821], [4.718, 0.905, -4.826], [0.002, 3.626, -4.81], [1.573, 6.365, -4.818], [3.144, 9.088, -4.82], [1.573, 0.905, -4.821], [3.144, 3.626, -4.807], [4.718, 6.356, -2.846], [0.0, 9.08, -2.846], [4.718, 0.908, -2.846], [0.0, 3.632, -2.846], [1.573, 6.356, -2.846], [3.145, 9.08, -2.846], [1.573, 0.908, -2.846], [3.145, 3.632, -2.846], [6.291, 5.448, -2.178], [1.573, 8.172, -2.178], [0.0, 0.0, -2.178], [1.573, 2.724, -2.178], [3.145, 5.448, -2.178], [4.718, 8.172, -2.178], [3.145, 10.896, -2.178], [4.718, 2.724, -2.178], [6.291, 5.448, -0.286], [1.573, 8.172, -0.286], [0.0, 0.0, -0.286], [1.573, 2.724, -0.286], [3.145, 5.448, -0.286], [4.718, 8.172, -0.286], [3.145, 10.896, -0.286], [4.718, 2.724, -0.286], [4.718, 6.356, 0.286], [0.0, 9.08, 0.286], [4.718, 0.908, 0.286], [0.0, 3.632, 0.286], [1.573, 6.356, 0.286], [3.145, 9.08, 0.286], [1.573, 0.908, 0.286], [3.145, 3.632, 0.286], [4.718, 6.356, 2.252], [0.0, 9.08, 2.252], [4.718, 0.908, 2.252], [0.0, 3.632, 2.252], [1.573, 6.356, 2.252], [3.145, 9.08, 2.252], [1.573, 0.908, 2.252], [3.145, 3.632, 2.252], [6.291, 5.448, 2.919], [1.573, 8.172, 2.919], [0.0, 0.0, 2.919], [1.573, 2.724, 2.919], [3.145, 5.448, 2.919], [4.718, 8.172, 2.919], [3.145, 10.896, 2.919], [4.718, 2.724, 2.919], [6.29, 5.467, 4.839], [1.573, 8.163, 4.83], [-0.0, -0.012, 4.812], [1.573, 2.726, 4.807], [3.146, 5.468, 4.839], [4.718, 8.161, 4.831], [3.146, 10.883, 4.813], [4.718, 2.727, 4.805], [4.718, 6.37, 5.422], [-0.0, 9.076, 5.402], [4.718, 0.9, 5.364], [-0.0, 3.634, 5.34], [1.573, 6.371, 5.419], [3.145, 9.075, 5.404], [1.572, 0.897, 5.363], [3.146, 3.634, 5.339], [3.147, 3.647, 7.29], [6.291, 3.645, 7.292], [4.717, 0.903, 7.314], [1.573, 0.896, 7.313], [-0.002, 9.059, 7.373], [3.146, 9.059, 7.378], [4.719, 6.364, 7.457], [1.574, 2.714, 7.898], [1.572, 6.366, 7.449], [4.718, 2.719, 7.914], [3.148, -0.003, 7.993], [6.294, 5.413, 7.989], [6.288, -0.006, 7.999], [3.143, 5.415, 7.991], [1.569, 8.223, 8.113], [4.721, 8.221, 8.113], [1.58, 2.786, 9.76], [4.715, 2.793, 9.784], [3.151, 10.832, 9.856], [6.282, 10.855, 9.86], [3.152, 5.417, 9.949], [-0.004, 5.418, 9.944], [1.573, 6.32, 10.3], [4.721, 6.312, 10.314], [4.698, 8.109, 10.074], [1.59, 8.126, 10.072], [1.577, 0.921, 10.314], [4.712, 0.935, 10.334], [0.013, 3.52, 10.406], [3.136, 3.525, 10.422], [3.148, 9.163, 10.715], [6.284, 9.208, 10.811], [1.558, 1.116, 12.046], [4.726, 1.117, 12.074], [0.114, 2.959, 12.624], [3.027, 2.944, 12.681], [4.715, 4.585, 12.712], [1.571, 4.735, 12.775], [1.539, 7.278, 12.847], [1.389, 9.567, 12.746], [4.86, 9.492, 12.749], [4.711, 7.218, 13.022], [3.135, 10.246, 14.23], [3.015, 7.957, 14.502], [0.098, 7.873, 14.54], [6.25, 10.177, 14.503], [6.299, 1.976, 14.758], [4.848, 3.765, 14.845], [1.45, 3.775, 14.886], [3.144, 2.137, 14.907], [3.144, 5.583, 15.523], [6.278, 5.603, 15.581], [1.621, 8.037, 16.551], [4.648, 7.971, 16.562], [1.572, 0.47, 17.068], [4.741, 0.676, 17.229], [3.299, 9.771, 17.308], [6.129, 9.731, 17.177], [1.561, 3.36, 17.382], [4.711, 3.382, 17.535], [1.716, 5.702, 17.539], [4.558, 5.679, 17.569], [3.001, 3.947, 19.121], [6.409, 4.032, 19.075], [3.128, 6.272, 19.344], [6.285, 6.307, 19.084], [1.432, 10.732, 19.27], [4.86, 10.771, 19.416], [3.155, 9.114, 19.511], [6.268, 8.947, 19.396], [3.096, 1.579, 19.973], [6.397, 1.679, 19.915], [1.521, 4.118, 21.116], [4.761, 4.106, 21.095], [1.497, 7.347, 22.102], [4.685, 7.49, 22.164], [3.209, 5.734, 22.143], [6.131, 5.723, 22.412], [1.536, 10.284, 22.285], [4.719, 10.31, 22.014], [1.438, 1.719, 21.923], [4.823, 1.754, 21.864]]}}], "notes_on_the_results": {"notes": ["the search could add or remove atoms at the chemical potentials given, as if from a reservoir, and the interface energy includes what that gained; had the two crystals been their only source, with pure elements left over or the alloy's proportions shifted, the same cells would give 2.21 J/m², or less if those elements reacted in turn"]}, "run_times": ["structure search with the learned potential PET-MAD, 2 runs (206 atoms): 1,012 to 1,744 s each on 16 vCPUs (AMD EPYC).", "r²SCAN relaxation in our DFT code, 2 runs (206 atoms): 662 to 1,158 s each on 16 vCPUs (Intel Xeon).", "r²SCAN single point in our DFT code (206 atoms): 1,583 s on 16 vCPUs (Intel Xeon).", "r²SCAN single point in our DFT code (206 atoms): 342 s on 16 vCPUs (Intel Xeon)."]}